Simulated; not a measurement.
{"formula": "La3FeIn3Ge2", "space_group": "P-62m", "property": "altermagnetism and spin splitting", "method": {"name": "r²SCAN", "program": "dft", "known_error": "Its classing of a given order agreed with a second analysis for all 137 antiferromagnets in our tests, so it is as sure as the calculated order and structure."}, "notes": ["The remaining notes are on the crystal's structure and ground state.", "r²SCAN puts the magnetic metals Cr, Fe and Co too low in energy beside many of their compounds, so one that has been made can seem unstable, most of all where that element is among its competing phases.", "r²SCAN can give a metal moments that are too large, or that the real one lacks, and can choose the wrong order."], "caution": "The crystal's structure or ground state is in some doubt; see the notes after the results.", "values": {"is_altermagnet": false, "largest_spin_moment_within_a_sphere_μB": 2.68}, "structure": {"cell": {"a": 7.591, "c": 4.469}, "sites": [["La", "3f", 0.4045, 0, 0], ["Fe", "1a", 0, 0, 0], ["In", "3g", 0.765, 0, 0.5], ["Ge", "2d", "1/3", "2/3", 0.5]], "relaxed_in": "r²SCAN", "starting_structure": "a calculated one from the Alexandria database"}, "ground_state": {"method": "r²SCAN", "program": "dft", "energy_above_hull_meV_per_atom": 66, "magnetic_order": "antiferromagnetic"}, "notes_on_the_results": {"notes": ["In the calculated order, spins are opposed in all of the Fe–Fe pairs at 4.47 Å. The real crystal's pattern can be another.", "It isn't an altermagnet, since a translation takes one spin's atoms to the other's, which makes the two spins' bands the same at every k-point. None of the orders that were searched is one.", "The remaining notes are on the crystal's structure and ground state.", "In its magnetic order, a distortion shifts atoms by up to 0.02 Å, which is averaged out in the structure that is given."]}}